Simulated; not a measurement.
{"formula": "Ba2PdF6", "space_group": "Cmce", "property": "band gap under pressure", "method": {"name": "r²SCAN, from cells of slightly less and more volume with the shape and atoms relaxed, at 0 K", "program": "dft", "known_error": "In our tests of r²SCAN on nine mostly stiff crystals without moments, the gap's dE/d ln V was on average 1.0 eV from the measured one and its dE/dP 7 meV per GPa, though a soft crystal's error per GPa can be many times that."}, "notes": ["The remaining notes are on the crystal's structure and ground state.", "In our tests on compounds of Rh, Ir, Pd, Pt or Au with oxygen or a halogen, the gap in r²SCAN was typically 30 to 50% narrower than HSE06's, which may itself be too wide."], "caution": "Some of these results are doubtful; see the notes after them.", "values": {"gap_slope_with_pressure_meV_per_GPa": 13.1, "gap_slope_with_log_volume_eV": -0.79, "least_direct_gap_slope_with_log_volume_eV": -0.62, "hydrostatic_bulk_modulus_GPa": 60.2}, "structure": {"cell": {"a": 17.09, "b": 6.199, "c": 6.193}, "sites": [["Ba", "8d", 0.3396, 0, 0], ["Pd", "4a", 0, 0, 0], ["F", "8e", 0.25, 0.244, 0.25], ["F", "16g", 0.0825, 0.1581, 0.8416]], "relaxed_in": "r²SCAN", "starting_structure": "a measured one from the Crystallography Open Database"}, "ground_state": {"method": "r²SCAN", "program": "dft", "energy_above_hull_meV_per_atom": 0, "band_gap_eV": 2.21, "magnetic_order": "none"}, "notes_on_the_results": {"notes": ["With 2% less and more volume (steps of 0.02 in ln V), and the shape and atoms relaxed, the pressure changes by +1.27 and −1.14 GPa, which is a bulk modulus of 60.2 GPa. Each 1% of volume changes a by 0.24%, b by 0.38% and c by 0.38%.", "The r²SCAN gap changes by +16 meV when squeezed and by −15 meV when stretched, so dE/d ln V is −0.79 eV and dE/dP is 13.1 meV per GPa.", "The least direct gap changes by +13 meV when squeezed and by −12 meV when stretched, so its dE/d ln V is −0.62 eV and its dE/dP is 10.3 meV per GPa.", "A slope of under 1 eV in the volume is within the method's error, so even its sign is unsure."]}, "run_times": {"this_property": ["r²SCAN relaxation in a fixed cell, 6 runs (18 atoms, 120 k-points): from 8 s (1 step) to 20 s (4 steps) on 16 vCPUs (AMD EPYC), summing to 71 s.", "r²SCAN single point with band energies, 3 runs (18 atoms, 36 k-points, bands at 53 k-points): 7 to 8 s each on 16 vCPUs (AMD EPYC), summing to 22 s.", "Together these used 25 vCPU-minutes."]}}